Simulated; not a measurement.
{"formula": "Hf6InGa", "space_group": "P4/mmm", "property": "relaxed structure and formation energy", "method": {"name": "r²SCAN", "program": "dft", "known_error": "On alloys and other crystals with few anions or none in our tests, it missed measured formation enthalpies by 0.05 eV per atom and volumes by 1.5% on average. Its competing phases and elements may have used any of our builds. Put on one zero, their energies agreed within 0.13 meV per atom in nine of ten, but about one magnetic run in fifty ended in another state."}, "notes": ["A learned potential took the relaxation's first steps, and DFT finished it. No distortion of lower symmetry was looked for, except any that an order of spins or orbitals brings, so the crystal may be unstable against one.", "The values with spin–orbit coupling rest on a further run, with no atom moved. All the others leave it out.", "The hull is built from a list of measured and predicted phases of these elements, in the same method. Most of those were relaxed by a learned potential and then loosely by DFT, which in a few left the potential's cell as it was.", "In our tests the cohesive energies of 22 transition metals missed by 0.4 eV per atom on average, and a compound carries its elements' errors in proportion.", "The states at the Fermi level are averaged over about 0.1 eV.", "A label such as Hf1 counts that element's sites, in the structure's order.", "The formation energy is relative to hcp Hf, tetragonal In and α-Ga.", "Our list of phases has no other structure of this formula, so none was compared."], "values": {"formation_energy_eV_per_atom": -0.217, "energy_above_hull_meV_per_atom": 51, "cohesive_energy_eV_per_atom": 5.64, "band_gap_eV": 0.0, "states_at_fermi_level_per_eV_per_atom": 0.71, "unenhanced_sommerfeld_coefficient_mJ_per_K2_per_mol_of_atoms": 1.66, "density_g_per_cm3": 12.62, "volume_Å3_per_atom": 20.64, "magnetic_order": "none", "formation_energy_with_spin_orbit_eV_per_atom": -0.214, "band_gap_with_spin_orbit_eV": 0.0, "states_at_fermi_level_with_spin_orbit_per_eV_per_atom": 0.71, "dimensions_of_bonding": 3, "is_polar": false, "nearest_neighbours_Å": {"Hf–Ga": 3.03, "Hf–Hf": 3.03, "Hf–In": 3.08}, "neighbours": {"Hf1": "4 In at 3.08 Å and 8 Hf at 3.13 Å [cuboctahedron]", "Hf2": "8 Hf at 3.03 Å and 4 Ga at 3.08 Å [cuboctahedron]", "Hf3": "8 Hf (2 at 3.03, 4 at 3.08 and 2 at 3.13 Å), 2 Ga at 3.03 Å and 2 In at 3.13 Å [cuboctahedron]", "In": "12 Hf (4 at 3.08 and 8 at 3.13 Å) [cuboctahedron]", "Ga": "12 Hf (8 at 3.03 and 4 at 3.08 Å) [cuboctahedron]"}, "lowest_mixture_of_other_formulas": [{"formula": "Hf3In", "space_group": "I4/mmm", "share_of_atoms": 0.5, "formation_energy_eV_per_atom": -0.185, "structure_is_by_analogy": true}, {"formula": "Hf2Ga", "space_group": "I4/mcm", "share_of_atoms": 0.375, "formation_energy_eV_per_atom": -0.466, "structure_is_from": "the Materials Project"}, {"formula": "Hf", "share_of_atoms": 0.125}], "energy_above_that_mixture_meV_per_atom": 51}, "structure": {"cell": {"a": 4.356, "c": 8.703}, "sites": [["Hf", "1a", 0, 0, 0], ["Hf", "1b", 0, 0, 0.5], ["Hf", "4i", 0, 0.5, 0.2576], ["In", "1c", 0.5, 0.5, 0], ["Ga", "1d", 0.5, 0.5, 0.5]], "relaxed_in": "r²SCAN", "before_relaxation": {"source": "a calculated one from the Alexandria database", "space_group": "P4/mmm", "cell": {"a": 4.377, "c": 8.732}, "sites": [["Hf", "1a", 0, 0, 0], ["Hf", "1b", 0, 0, 0.5], ["Hf", "4i", 0, 0.5, 0.2576], ["In", "1c", 0.5, 0.5, 0], ["Ga", "1d", 0.5, 0.5, 0.5]]}}, "notes_on_the_results": {"notes": ["No lower state came from starting with parallel or opposed spins."]}, "run_times": {"relaxation_and_ground_state": ["The learned potential PET-MAD, first guess at the structure, which DFT may not use (8 atoms): 18 s on 4 vCPUs (AMD EPYC).", "r²SCAN single point, 17 runs: from 8 s (8 atoms, 196 k-points, light settings) to 37 s (16 atoms, 98 k-points, spin-polarised, light settings) on 4 vCPUs (AMD EPYC), summing to 5.0 min.", "r²SCAN relaxation (8 atoms, 216 k-points, 4 steps): 15 s on 4 vCPUs (AMD EPYC).", "r²SCAN single point with band energies (8 atoms, 294 k-points, bands at 144 k-points): 24 s on 4 vCPUs (AMD EPYC).", "r²SCAN single point with density of states (8 atoms, 128 k-points, 1,024-point k-mesh for the density of states): 15 s on 4 vCPUs (AMD EPYC).", "r²SCAN+SOC single point with density of states (8 atoms, 128 k-points, 1,024-point k-mesh for the density of states): 23 s on 16 vCPUs (AMD EPYC).", "Together these used 31 vCPU-minutes."]}}